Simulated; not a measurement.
{"formula": "Mg2WIr5B2", "space_group": "P4/mbm", "property": "orbital make-up of the electronic states", "method": {"name": "r²SCAN, with Löwdin's projections of the states", "program": "our DFT code", "known_error": "In our tests on 61 crystals, our DFT code and VASP agreed within 0.05 eV on a centre and 1 point on a share nine times in ten, but another choice of orbitals often changes a share by 10 to 60% of itself, and typically moves a centre by 0.1 eV, or by 0.3 for an early metal's d and 0.7 for a metal's p."}, "notes": ["Our DFT code projects the states on free atoms' orbitals, made orthogonal by Löwdin's method, and our own script averages over energy, so counts and shares are approximate.", "A shell's centre is the mean energy of the middle 80% of its filled states, over all its element's atoms, and its marks are the means around their 10% and 90% points. Its count includes its share of the bonds, so a formally empty shell has one too.", "Energies are from the Fermi level, and states are counted down to −12 eV, or −17 for W 5d and B 2p. A shell may have gaps between its marks, so its centre is a mean and needn't be a level. Weight in a distant band can pull a mark far out, and the centre too.", "Densities of states are of both spins, and are converged to about 5%, except beside narrow peaks and in dips. Those at the Fermi level are averaged over about 0.1 eV, so beside a steep edge they take in its tail.", "The rest of the states lies in shells that aren't named, such as most elements' outer s, or in no orbital, as between the atoms. Most metals' empty p shells aren't projected on, so their neighbours' counts and shares take in part of that weight.", "These states are calculated without spin–orbit coupling, which would split Ir 5d and W 5d."], "values": {"filled_shells": {"W 5d": {"electrons_per_atom": 4.9, "centre_eV": -3.74, "lower_mark_eV": -6.2, "upper_mark_eV": -0.7}, "Ir 5d": {"electrons_per_atom": 8.0, "centre_eV": -3.81, "lower_mark_eV": -6.8, "upper_mark_eV": -1.5}, "B 2p": {"electrons_per_atom": 2.7, "centre_eV": -5.68, "lower_mark_eV": -8.3, "upper_mark_eV": -1.8}}, "states_at_the_fermi_level_per_eV_per_atom": 0.18, "mean_states_per_eV_per_atom_in_ranges_from_the_fermi_level": {"−1.5 to 0 eV": 0.39, "−0.3 to 0 eV": 0.2, "0 to 0.3 eV": 0.16, "0 to 1.5 eV": 0.46}, "shares_at_the_fermi_level_percent": {"Ir 5d": 46, "W 5d": 32, "B 2p": 6, "the rest": 17}, "states_at_the_fermi_level_per_eV_per_atom_of_its_element": {"W 5d": 0.55, "Ir 5d": 0.16, "B 2p": 0.054}}, "structure": {"cell": {"a": 9.613, "c": 2.899}, "sites": [["Mg", "4g", 0.1778, 0.6778, 0], ["W", "2a", 0, 0, 0], ["Ir", "2c", 0, 0.5, 0.5], ["Ir", "8j", 0.0715, 0.2209, 0.5], ["B", "4g", 0.379, 0.879, 0]], "relaxed_in": "r²SCAN", "starting_structure": "a calculated one from the Alexandria database"}, "ground_state": {"method": "r²SCAN", "program": "our DFT code", "energy_above_hull_meV_per_atom": 26, "magnetic_order": "none"}, "notes_on_the_results": {"notes": ["Within 1.5 eV of the Fermi level the density of states, per eV and atom and averaged over about 0.1 eV, is highest (0.74) at +1.05 eV. Within 1.5 eV of the Fermi level it is lowest (0.16) at +0.20 eV."]}, "run_times": {"this_property": ["Our DFT code, r²SCAN single point with density of states (20 atoms, 192 k-points, 1,127-point k-mesh for the density of states): 61 s on 16 vCPUs (Intel Xeon)."]}}